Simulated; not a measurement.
{"formula": "NpO2(NO3)2·3H2O", "space_group": "P-1", "property": "relaxed structure and formation energy", "method": {"name": "r²SCAN+rVV10", "program": "dft", "known_error": "On molecular and organic crystals with hydrogen in our tests, none with a Hubbard U, it put 14 formation energies 0.1 eV per atom below their measured enthalpies, and made volumes 5% too small, on average."}, "notes": ["The values with spin–orbit coupling rest on a further run, with no atom moved and the spins started along c. All the others leave it out. With Pa to Cm we haven't tested the coupling's effect on the formation energy against measurement, and it can differ much between functionals and between programs.", "The hull is built from a list of measured and predicted phases of these elements, in the same method. Most of those were relaxed by a learned potential and then loosely by DFT, which in a few left the potential's cell as it was.", "In our tests the cohesive energies of Th to Cm missed by up to 1 eV per atom.", "The formation energy leaves out zero-point energy, which matters with so much hydrogen.", "The cohesive energy is relative to free atoms, and not to free molecules.", "A label such as Np1 counts that element's sites, in the structure's order.", "Our list of phases has no other structure of this formula, so none was compared.", "A partly filled 5f shell has several states in r²SCAN, and a calculation can end in one that is up to 0.1 eV per atom above the lowest, with another gap and another ranking of the magnetic orders.", "The moments on neptunium are the spins alone, without the orbital moment, which opposes the spin and is usually as large or larger. The real moments on neptunium, and their order, may be quite different, or they may vanish.", "Neptunium has no stable isotope, so this crystal is radioactive.", "With spin–orbit coupling a gap in r²SCAN+rVV10 is usually too narrow, so it needn't be nearer the real one than the gap without.", "r²SCAN+rVV10 can choose the wrong magnetic order, or give one to a crystal that really has none."], "caution": "Some of these results are doubtful; see the notes after them.", "values": {"formation_energy_eV_per_atom": -1.205, "energy_above_hull_meV_per_atom": 0, "cohesive_energy_eV_per_atom": 4.2, "band_gap_eV": 0.86, "gap_is_direct": true, "least_direct_gap_eV": 0.86, "density_g_per_cm3": 3.6, "volume_Å3_per_atom": 10.31, "magnetic_order": "ferromagnetic", "kind_of_order_is_decided_in_this_method": false, "net_moment_μB_per_formula_unit": 1.0, "formation_energy_with_spin_orbit_eV_per_atom": -1.209, "band_gap_with_spin_orbit_eV": 0.56, "dimensions_of_bonding": 0, "is_polar": false, "nearest_neighbours_Å": {"H–O": 0.97, "N–O": 1.21, "Np–O": 1.75}, "neighbours": {"Np1 and Np2": "8 O (2 at 1.75 to 1.76 and 6 at 2.42 to 2.53 Å, the nearest two 180° apart) [distorted NpO₈ hexagonal bipyramid]", "N1 and N2": "3 O at 1.21 to 1.28 Å", "H1, H3, H5 and H6": "1 O at 0.97 to 0.99 Å, facing 1 O at 1.75 to 1.98 Å (O–H···O 148 to 174°)", "H2": "1 O at 0.99 Å, facing 1 O at 1.73 Å (O–H···O 178°)", "H4": "1 O at 0.97 Å, facing 1 O at 2.05 Å (O–H···O 136°)", "O1 and O4": "1 Np at 1.75 to 1.76 Å", "O2, O3, O7 and O8": "1 N at 1.26 to 1.28 Å and 1 Np at 2.45 to 2.53 Å", "O5 and O6": "2 H at 0.97 to 0.99 Å (106 to 107° apart) and 1 Np at 2.42 to 2.44 Å", "O9 and O11": "1 N at 1.21 to 1.22 Å", "O10": "2 H at 0.97 Å (106° apart)"}, "lowest_mixture_of_other_formulas": [{"formula": "(H3O)NO3", "space_group": "Pna2_1", "share_of_atoms": 0.8, "formation_energy_eV_per_atom": -0.743, "structure_is_from": "the Materials Project"}, {"formula": "NpO3", "space_group": "I4/mcm", "share_of_atoms": 0.2, "formation_energy_eV_per_atom": -2.945, "structure_is_by_analogy": true}], "energy_above_that_mixture_meV_per_atom": -21}, "structure": {"cell": {"a": 6.855, "b": 6.982, "c": 9.605, "alpha": 83.02, "beta": 83.41, "gamma": 65.01}, "sites": [["Np", "1a", 0, 0, 0], ["Np", "1g", 0, 0.5, 0.5], ["N", "2i", 0.2598, 0.2262, 0.0483], ["N", "2i", 0.3307, 0.1139, 0.3907], ["H", "2i", 0.2023, 0.8188, 0.4483], ["H", "2i", 0.2903, 0.7413, 0.7698], ["H", "2i", 0.3013, 0.9619, 0.7397], ["H", "2i", 0.3473, 0.3938, 0.7732], ["H", "2i", 0.3693, 0.6169, 0.3743], ["H", "2i", 0.4734, 0.5862, 0.154], ["O", "2i", 0.097, 0.407, 0.6678], ["O", "2i", 0.1126, 0.2113, 0.1368], ["O", "2i", 0.1526, 0.116, 0.4465], ["O", "2i", 0.1851, 0.7691, 0.085], ["O", "2i", 0.2043, 0.8954, 0.7759], ["O", "2i", 0.2486, 0.6668, 0.4472], ["O", "2i", 0.2819, 0.14, 0.9344], ["O", "2i", 0.3552, 0.2831, 0.3912], ["O", "2i", 0.3706, 0.3138, 0.0705], ["O", "2i", 0.4373, 0.471, 0.7666], ["O", "2i", 0.471, 0.957, 0.3405]], "relaxed_in": "r²SCAN+rVV10", "before_relaxation": {"source": "a calculated one from the Open Quantum Materials Database", "left_out_as_compressed": true, "compared_with": "the relaxed cell, which is over 3% larger"}}, "notes_on_the_results": {"notes": ["DFT reaches this structure both by itself and after a learned potential has taken the relaxation's first steps. No distortion of lower symmetry was looked for, except any that an order of spins or orbitals brings, so the crystal may be unstable against one.", "The lowest orders that were compared lie within 1 meV per magnetic atom of each other, so in this method the crystal would order only below about 10 K, if at all, unless other pairs of spins couple more strongly.", "Through its 8 O, each Np shares edges with 2 N. Through its 3 O, each N shares an edge with 1 Np.", "The strongest bonds, judged by their lengths, form separate NpN₂H₄O₁₀ and H₂O groups, and the shortest contact between those is H–O at 1.73 Å. Between atoms other than H it is O–O at 2.72 Å.", "The formation energy is relative to α-Np, N₂ molecules, H₂ molecules and O₂ molecules.", "The magnetic order is undecided, since the lowest states are too close to rank with confidence.", "The band gap is direct, at the zone-boundary point k = (0, 0.5, 0). Both edges of the gap belong to the majority spin. The valence bands are as high at Γ, to within 0.01 eV. The conduction bands are as low at the zone-boundary point k = (0.5, 0.5, 0.5), to within 0.01 eV. r²SCAN puts the filled 5f levels of neptunium too high and the empty ones too low, so the real gap may be much wider than r²SCAN's, as it was by 1.5 to 2 eV in our tests of three dioxides. Here k is in the reciprocal axes of the conventional cell."]}, "run_times": {"relaxation_and_ground_state": ["The learned potential PET-OMat, first guess at the structure, which DFT may not use (40 atoms): 19 s on 4 vCPUs (AMD EPYC).", "r²SCAN+rVV10 single point, 20 runs: from 58 s (40 atoms, 32 k-points, light settings) to 8.1 min (40 atoms, 144 k-points, spin-polarised) on 16 vCPUs (Intel Xeon), summing to 67 min.", "r²SCAN+rVV10 single point, 10 runs (80 atoms, 16 k-points, spin-polarised, light settings): 3.2 to 6.9 min each on 32 vCPUs (Intel Xeon), summing to 50 min.", "r²SCAN+rVV10 relaxation, unconverged (40 atoms, 48 k-points, spin-polarised, 31 steps): 40 min on 16 vCPUs (Intel Xeon).", "r²SCAN+rVV10 relaxation, 8 runs (spin-polarised): from 7.0 min (40 atoms, 100 k-points, 2 steps) to 53 min (80 atoms, 72 k-points, 4 steps) on 16 vCPUs (Intel Xeon), summing to 2.8 h.", "r²SCAN+rVV10 single point with band energies, 3 runs (40 atoms, spin-polarised): from 3.5 min (32 k-points, bands at 20 k-points) to 7.5 min (144 k-points, bands at 60 k-points) on 16 vCPUs, summing to 16 min.", "r²SCAN+rVV10+SOC single point with band energies, 2 runs (40 atoms, 32 k-points): 15 min (bands at 20 k-points) and 53 min (with a search for the band edges over many further k-points) on 16 vCPUs (Intel Xeon).", "Together these used 121 vCPU-hours."]}}